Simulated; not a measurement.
{"formula": "Zn2V2O7", "space_group": "C2/c", "property": "elastic stiffness", "method": {"name": "r²SCAN, from the stresses under strains of about 1% with the atoms relaxed, at 0 K", "program": "dft", "known_error": "In our tests of r²SCAN on semiconductors and insulators without moments, the bulk modulus was typically 6% from the measured one (167 crystals), and the shear modulus 4%, mostly too high (57)."}, "notes": ["The constants are the independent ones, in Voigt's notation, with x along a and y in the plane of a and b.", "The first three moduli are a polycrystal's, as Hill's means of Reuss's and Voigt's bounds, and they give the sound speeds and the Debye temperature. The hydrostatic bulk modulus is a single crystal's, in the limit of zero pressure. The minimum conductivity is Cahill's estimate of what vibrations alone would carry in the same solid fully disordered, at high temperature, and isn't the crystal's.", "An elastically stable crystal can still have unstable vibrations.", "The remaining notes are on the crystal's structure and ground state.", "In our tests on thirteen oxides of pentavalent V, the gap in r²SCAN was from 13% narrower than the measured one to 30% wider, and more often wider."], "caution": "Some of these results are doubtful; see the notes after them.", "structure": {"cell": {"a": 7.466, "b": 8.264, "c": 10.099, "beta": 111.62}, "sites": [["Zn", "8f", 0.1774, 0.0744, 0.4792], ["V", "8f", 0.2439, 0.2546, 0.7937], ["O", "4e", 0, 0.6887, 0.25], ["O", "8f", 0.1108, 0.0962, 0.1048], ["O", "8f", 0.2151, 0.2704, 0.3617], ["O", "8f", 0.2162, 0.4167, 0.1143]], "relaxed_in": "r²SCAN", "starting_structure": "a calculated one from the Materials Project"}, "values": {"bulk_modulus_GPa": 61.8, "shear_modulus_GPa": 31.8, "young_modulus_GPa": 81.5, "poisson_ratio": 0.28, "elastically_stable": true, "elastic_constants_GPa": {"C11": 57.0, "C12": 39.4, "C13": 39.4, "C22": 147, "C23": 74.5, "C33": 142, "C44": 45.6, "C55": 35.6, "C66": 25.2, "C15": -7.5, "C25": -7.4, "C35": -20.5, "C46": -2.0}, "density_g_per_cm3": 3.95, "hydrostatic_bulk_modulus_GPa": 51.2, "bulk_modulus_bounds_GPa": [51.2, 72.4], "shear_modulus_bounds_GPa": [29.5, 34.1], "universal_anisotropy_index": 1.2, "bulk_over_shear_modulus": 1.94, "young_moduli_along_x_y_z_GPa": [42.6, 99.2, 89.7], "linear_compressibilities_along_x_y_z_per_TPa": [15.2, 1.61, 2.72], "longitudinal_sound_speed_km_per_s": 5.13, "transverse_sound_speed_km_per_s": 2.84, "mean_sound_speed_km_per_s": 3.16, "debye_temperature_K": 399, "minimum_lattice_thermal_conductivity_W_per_m_K": 1.1}, "measured": ["The measured bulk modulus is 58 ± 9 GPa (quoted by Turnbull et al., Inorganic Chemistry, 2022).", "Crystals usually soften as they warm, so a modulus that is measured at room temperature tends to lie below the true one at 0 K.", "Measured: bulk modulus 58 GPa (powder, synchrotron XRD under pressure)."], "ground_state": {"method": "r²SCAN", "program": "dft", "energy_above_hull_meV_per_atom": 0, "magnetic_order": "none"}, "notes_on_the_results": {"notes": ["The crystal is so anisotropic that its polycrystal's bulk modulus, and what follows from that, is only a rough guide."]}, "run_times": {"this_property": ["r²SCAN relaxation in a fixed cell for the elastic constants, 9 runs (22 atoms, 72 k-points): from 15 s (3 steps) to 2.1 min (8 steps) on 16 vCPUs, summing to 9.7 min."]}}